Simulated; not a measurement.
{"formula": "HfCoIrAl", "space_group": "F-43m", "property": "magnetic moments under pressure", "method": {"name": "r²SCAN, from cells of slightly less and more volume with the shape and atoms relaxed, at 0 K", "program": "dft", "known_error": "In our tests of r²SCAN on three strongly magnetic metals, the net moment's fall with pressure was within 12% of the measured one in two of them, but three times too small in YFe₂, and in 29 crystals whose d ln m/d ln V was 1 or more, another meta-GGA found no magnetic order in half, and typically differed by a factor of two in the rest."}, "notes": ["The values leave out spin–orbit coupling.", "The remaining notes are on the crystal's structure and ground state.", "r²SCAN can give a metal moments that are too large, or that the real one lacks, and can choose the wrong order."], "structure": {"cell": {"a": 6.19}, "sites": [["Hf", "4a", 0, 0, 0], ["Co", "4c", 0.25, 0.25, 0.25], ["Ir", "4d", 0.75, 0.75, 0.75], ["Al", "4b", 0.5, 0.5, 0.5]], "relaxed_in": "r²SCAN", "starting_structure": "a calculated one from the Open Quantum Materials Database"}, "values": {"log_moment_slope_with_log_volume": 1.12, "hydrostatic_bulk_modulus_GPa": 198}, "ground_state": {"method": "r²SCAN", "program": "dft", "energy_above_hull_meV_per_atom": 0, "magnetic_order": "antiferromagnetic"}, "notes_on_the_results": {"notes": ["With 2% less and more volume (steps of 0.02 in ln V), and the shape and atoms relaxed, in the same magnetic order, the pressure changes by +4.12 and −3.78 GPa, which is a bulk modulus of 198 GPa.", "The integral of the spin density's size, which is 0.46 μB per atom, changes by −2.24% when squeezed and by +2.23% when stretched, so d ln m/d ln V is 1.12."]}, "run_times": {"this_property": ["r²SCAN relaxation in a fixed cell, 5 runs (8 atoms, 720 k-points, spin-polarised, 1 step): 12 to 20 s each on 16 vCPUs (AMD EPYC), summing to 83 s."]}}